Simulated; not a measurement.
{"formula": "Ca2ScRh5Si2", "space_group": "P4/mbm", "property": "plasma frequency and Fermi velocity", "method": {"name": "r²SCAN", "program": "The DFT code and BoltzTraP2 26.3.1", "known_error": "In our tests on 28 metals, its plasma frequencies missed the measured ones by 13% in the median and were mostly too high, most of all in the magnets Fe and FeSn, at 1.7 and 2.6 times the measured."}, "notes": ["BoltzTraP2 interpolated the bands from 1092 irreducible k-points. The sums over the Fermi surface are at 300 K, without spin–orbit coupling. The plasma frequency is Drude's, unscreened. All electrons are taken to have one mean free path λ, which isn't calculated. Correlations that make electrons heavier are left out."], "values": {"plasma_frequency_eV": 3.61, "rms_fermi_velocity_1e5_m_per_s": 5.28, "resistivity_times_mean_free_path_1e-16_ohm_m2": 20.9, "lowest_plasma_frequency_eV": 2.81, "highest_plasma_frequency_eV": 4.82, "resistivity_times_mean_free_path_along_best_axis_1e-16_ohm_m2": 11.6, "resistivity_times_mean_free_path_along_worst_axis_1e-16_ohm_m2": 34.9}, "structure": {"cell": {"a": 10.07, "c": 3.269}, "sites": [["Ca", "4g", 0.1737, 0.6737, 0], ["Sc", "2a", 0, 0, 0], ["Rh", "2c", 0, 0.5, 0.5], ["Rh", "8j", 0.069, 0.2158, 0.5], ["Si", "4g", 0.375, 0.875, 0]], "relaxed_in": "r²SCAN", "starting_structure": "a calculated one from the Alexandria database"}, "ground_state": {"method": "r²SCAN", "program": "dft", "energy_above_hull_meV_per_atom": 23, "magnetic_order": "none"}, "notes_on_the_results": {"notes": ["The plasma frequency is 2.81 eV in the ab plane and 4.82 along c, with a root mean square of 3.61. On their own k-mesh, these sums have 0.30 states per eV and atom at the Fermi level.", "The resistivity times λ is 34.9 × 10⁻¹⁶ Ω m² in the ab plane and 11.6 along c, with a harmonic mean of 20.9."]}, "run_times": {"this_property": ["r²SCAN single point with band energies, 10 runs (20 atoms, 144 k-points): from 12 s (bands at 36 k-points) to 76 s (bands at 320 k-points) on 16 vCPUs, summing to 6.5 min.", "BoltzTraP2, band interpolation and Boltzmann transport, 5 runs (20 atoms): from 4 s (11 bands, 189 irreducible k-points) to 12 s (13 bands, 1,092 irreducible k-points) on 4 vCPUs (AMD EPYC), summing to 33 s.", "Together these used 1.8 vCPU-hours."]}}